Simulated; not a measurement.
{"formula": "La2Pt3SnSi4", "space_group": "P-4m2", "property": "relaxed structure and formation energy", "method": {"name": "r²SCAN", "program": "dft", "known_error": "On alloys and other crystals with few anions or none in our tests, it missed measured formation enthalpies by 0.05 eV per atom and volumes by 1.5% on average. Its competing phases and elements may have used any of our builds. Put on one zero, their energies agreed within 0.13 meV per atom in nine of ten, but about one magnetic run in fifty ended in another state."}, "notes": ["A learned potential took the relaxation's first steps, and DFT finished it. No distortion of lower symmetry was looked for, except any that an order of spins or orbitals brings, so the crystal may be unstable against one.", "The values with spin–orbit coupling rest on a further run, with no atom moved. All the others leave it out.", "The hull is built from a list of measured and predicted phases of these elements, in the same method. Most of those were relaxed by a learned potential and then loosely by DFT, which in a few left the potential's cell as it was.", "In our tests the cohesive energies of 22 transition metals missed by 0.4 eV per atom on average, and a compound carries its elements' errors in proportion.", "The states at the Fermi level are averaged over about 0.1 eV.", "A label such as Pt1 counts that element's sites, in the structure's order.", "The formation energy is relative to double hcp La, fcc Pt, grey Sn and diamond Si.", "Our list of phases has no other structure of this formula, so none was compared.", "r²SCAN puts grey tin, the reference for Sn, about 0.1 eV per atom too far below white tin, the metal (against the real difference in Mehl et al., arXiv:2010.07168). So a metal's formation energy can be about 0.1 eV too high for each Sn atom, as our fit to measured intermetallics also finds, with a wide scatter. That changes its energy above the hull only where elemental Sn is a competing phase."], "values": {"formation_energy_eV_per_atom": -0.988, "energy_above_hull_meV_per_atom": 52, "cohesive_energy_eV_per_atom": 5.67, "band_gap_eV": 0.0, "states_at_fermi_level_per_eV_per_atom": 0.25, "unenhanced_sommerfeld_coefficient_mJ_per_K2_per_mol_of_atoms": 0.6, "density_g_per_cm3": 9.49, "volume_Å3_per_atom": 19.14, "magnetic_order": "none", "formation_energy_with_spin_orbit_eV_per_atom": -0.978, "band_gap_with_spin_orbit_eV": 0.0, "states_at_fermi_level_with_spin_orbit_per_eV_per_atom": 0.27, "dimensions_of_bonding": 3, "is_polar": false, "nearest_neighbours_Å": {"Pt–Si": 2.4, "Sn–Si": 2.65, "La–Si": 3.25}, "neighbours": {"La": "8 Si (4 at 3.25 and 4 at 3.27 Å), 6 Pt (4 at 3.31 and 2 at 3.44 Å) and 2 Sn at 3.44 Å", "Pt1": "4 Si at 2.65 Å, 4 Sn at 3.06 Å and 4 La at 3.44 Å", "Pt2": "5 Si (1 at 2.40 and 4 at 2.46 Å) and 4 La at 3.31 Å", "Sn": "4 Si at 2.65 Å, 4 Pt at 3.06 Å and 4 La at 3.44 Å", "Si1 and Si2": "4 Pt at 2.46 Å, 4 Si at 3.06 Å and 4 La at 3.25 Å", "Si3": "3 Pt (1 at 2.40 and 2 at 2.65 Å), 2 Sn at 2.65 Å and 4 La at 3.27 Å"}, "shortest_distances_of_other_pairs_Å": {"Pt–Pt": 3.85}, "lowest_mixture_of_other_formulas": [{"formula": "La2Pt3Si5", "space_group": "Ibam", "share_of_atoms": 0.5, "formation_energy_eV_per_atom": -1.063, "structure_is_by_analogy": true}, {"formula": "LaPt2Si2", "space_group": "P4/nmm", "share_of_atoms": 0.25, "formation_energy_eV_per_atom": -1.189, "structure_is_from": "the Materials Project"}, {"formula": "LaPtSnSi", "space_group": "Cmcm", "share_of_atoms": 0.2, "formation_energy_eV_per_atom": -1.053, "structure_is_by_analogy": true}, {"formula": "Sn", "share_of_atoms": 0.05}], "energy_above_that_mixture_meV_per_atom": 52}, "structure": {"cell": {"a": 4.331, "c": 10.204}, "sites": [["La", "2g", 0, 0.5, 0.262], ["Pt", "1a", 0, 0, 0], ["Pt", "2g", 0, 0.5, 0.614], ["Sn", "1b", 0.5, 0.5, 0], ["Si", "1c", 0.5, 0.5, 0.5], ["Si", "1d", 0, 0, 0.5], ["Si", "2g", 0, 0.5, 0.8496]], "relaxed_in": "r²SCAN", "before_relaxation": {"source": "a calculated one from the Alexandria database", "space_group": "P-4m2", "cell": {"a": 4.345, "c": 10.254}, "sites": [["La", "2g", 0, 0.5, 0.2623], ["Pt", "1a", 0, 0, 0], ["Pt", "2g", 0, 0.5, 0.6134], ["Sn", "1b", 0.5, 0.5, 0], ["Si", "1c", 0.5, 0.5, 0.5], ["Si", "1d", 0, 0, 0.5], ["Si", "2g", 0, 0.5, 0.8478]]}}, "notes_on_the_results": {"notes": ["No lower state came from starting with parallel spins."]}, "run_times": {"relaxation_and_ground_state": ["The learned potential PET-MAD, first guess at the structure, which DFT may not use (10 atoms): 12 s on 4 vCPUs (Intel Xeon).", "r²SCAN single point, 5 runs (10 atoms): from 14 s (192 k-points, light settings) to 32 s (486 k-points) on 4 vCPUs (Intel Xeon), summing to 2.0 min.", "r²SCAN relaxation (10 atoms, 196 k-points, 5 steps): 26 s on 4 vCPUs (AMD EPYC).", "r²SCAN relaxation (10 atoms, 486 k-points, 4 steps): 13 s on 16 vCPUs (AMD EPYC).", "r²SCAN single point with band energies (10 atoms, 256 k-points, bands at 126 k-points): 14 s on 16 vCPUs (AMD EPYC).", "r²SCAN single point with density of states (10 atoms, 147 k-points, 1,176-point k-mesh for the density of states): 10 s on 16 vCPUs (AMD EPYC).", "r²SCAN+SOC single point with density of states (10 atoms, 147 k-points, 1,176-point k-mesh for the density of states): 36 s on 16 vCPUs (AMD EPYC).", "Together these used 30 vCPU-minutes."]}}